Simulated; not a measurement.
{"formula": "Bi2TeO6", "space_group": "Cmce", "property": "pair of antisites", "of": {"defect": "Bi and Te on each other's sites", "charge": 0}, "method": {"name": "r²SCAN supercell, relaxed in a fixed cell", "program": "dft", "known_error": "It wasn't checked against measurement; in seven tests a larger cell changed it by up to 0.34 eV, and may change it by more where the two atoms aren't neighbours or leave their sites."}, "notes": ["Only the neutral defect was calculated, though in a crystal with a gap a charged one may cost less.", "The values leave out spin–orbit coupling.", "The remaining notes are on the crystal's structure and ground state.", "A real form can lie above another if it is made at high pressure or temperature. DFT can also misrank two forms, as r²SCAN puts rutile above anatase, and hcp Co above bcc."], "structure": {"cell": {"a": 5.387, "b": 16.665, "c": 5.386}, "sites": [["Bi", "8f", 0, 0.1729, 0.4869], ["Te", "4a", 0, 0, 0], ["O", "8e", 0.25, 0.2483, 0.25], ["O", "8e", 0.25, 0.4721, 0.25], ["O", "8f", 0, 0.1094, 0.0778]], "relaxed_in": "r²SCAN", "starting_structure": "a calculated one from the Materials Project"}, "values": {"energy_to_exchange_two_nearby_atoms_eV": null}, "ground_state": {"method": "r²SCAN", "program": "dft", "energy_above_hull_meV_per_atom": 8, "magnetic_order": "none"}, "notes_on_the_results": {"notes": ["Its energy isn't settled. The crystal itself has a lower form, into which the defect lets it relax. With both atoms back on their own sites, the supercell of 72 atoms relaxes to 6 meV per atom under the crystal, or 0.45 eV in all. There O has moved furthest, by 0.46 Å, and to within 0.1 Å the space group is Pc. In a supercell of 72 atoms that repeats every 10.3 Å, the calculation gave 1.76 eV for the exchange of Bi–Te (3.94 Å). The swap is set against the supercell relaxed without it, which lies 0.45 eV under the undistorted crystal. A lone swap's energy in this crystal may be very different, so nothing here counts as a value. A learned potential (PET-OMat) finds the crystal itself ready to distort, as DFT does, so DFT started from the undistorted crystal. Other minima weren't looked for, and one may be lower.", "The remaining notes are on the crystal's structure and ground state.", "The crystal lies 8 meV per atom above another structure of this formula, one from our own calculations in space group P2_1/c.", "Without spin–orbit coupling, a wide gap in r²SCAN of an oxide of Bi is typically within about 10% of the measured edge of absorption."]}, "run_times": {"this_property": ["The learned potential PET-OMat, relaxations of a supercell with an antisite pair (72 atoms, 3 defect positions): 34 s on 16 vCPUs (Intel Xeon).", "r²SCAN relaxation in a fixed cell, 4 runs (72 atoms, 9 k-points): from 43 s (6 steps) to 74 s (12 steps) on 16 vCPUs (AMD EPYC), summing to 4.0 min.", "r²SCAN single point, 10 runs (72 atoms): from 41 s (9 k-points, spin-polarised) to 1.9 min (3×3×3 k-mesh) on 16 vCPUs (AMD EPYC), summing to 9.8 min.", "r²SCAN single point, 2 runs (18 atoms): 10 s (36 k-points) and 19 s (108 k-points) on 4 vCPUs (AMD EPYC).", "Together these used 3.9 vCPU-hours.", "Its runs, timed or not, include those on the perfect crystal."]}}